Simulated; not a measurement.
{"formula": "Zr3O3N2", "space_group": "Cm", "property": "Seebeck coefficient against doping and temperature", "of": {"carriers": "holes"}, "method": {"name": "Boltzmann equation at a constant relaxation time, on HSE06's bands with spin–orbit coupling, as our own script fitted them to its levels and r²SCAN's", "program": "The DFT code and BoltzTraP2 26.3.1", "known_error": "In our only tests with gaps over 1 eV in r²SCAN, on three oxides and TiCoSb, whose gaps reach 2.2 eV, it fell short of all 14 measured coefficients, typically by a third. Our checks add no k-points between the lines that a note describes, so a value can occasionally be off by several times what they show, above all where many bands cross near an edge, as in a supercell."}, "notes": ["Each mass is that of one parabolic band with as many holes and the same conductivity or Seebeck coefficient.", "While one sign of carrier conducts, the coefficient depends on how the relaxation time changes with energy, and not on its length. The second set of values has scattering in proportion to the density of states, which in doped crystals missed measurements by more, nearly always falling short, and sometimes had the wrong sign.", "The highest power factor is sought among the dopings of 10¹⁷ to 10²¹ per cm³ that give the coefficient the carriers' own sign, and leave the Fermi level within 0.5 eV of the gap.", "Doping only moves the Fermi level in the static crystal's bands, which is crude at 10²¹ per cm³. Phonon drag and polarons are left out, and whether the crystal can be so doped or so heated isn't calculated.", "The remaining notes are on the crystal's structure and ground state.", "The gap in r²SCAN is typically 20 to 30% too narrow, by our tests."], "caution": "Some of these results are doubtful; see the notes after them.", "values": {"net_doping_per_cm3": [1e+18, 1e+19, 1e+20, 1e+21], "seebeck_coefficient_microvolt_per_K": {"300 K": [682, 484, 287, 97], "600 K": [734, 536, 337, 137], "900 K": [761, 563, 364, 163]}, "seebeck_coefficient_with_scattering_by_density_of_states_microvolt_per_K": {"300 K": [643, 445, 252, 80], "600 K": [714, 516, 318, 123], "900 K": [746, 547, 349, 149]}, "seebeck_coefficient_by_axis_microvolt_per_K": {"best conducting": {"300 K": [689, 491, 294, 105], "600 K": [740, 542, 343, 142], "900 K": [763, 565, 366, 164]}, "second": {"300 K": [663, 464, 266, 63], "600 K": [708, 510, 311, 108], "900 K": [742, 544, 346, 148]}, "third": {"300 K": [null, null, null, null], "600 K": [null, null, null, null], "900 K": [null, null, null, null]}}, "conductivity_over_relaxation_time_1e18_per_ohm_m_s": {"300 K": [0.02, 0.2, 2.0, 17], "600 K": [0.015, 0.15, 1.5, 13], "900 K": [0.012, 0.12, 1.2, 10]}, "conductivity_over_relaxation_time_by_axis_1e18_per_ohm_m_s": {"best conducting": {"300 K": [0.045, 0.45, 4.5, 41], "600 K": [0.037, 0.37, 3.6, 33], "900 K": [0.029, 0.29, 2.9, 25]}, "second": {"300 K": [0.014, 0.14, 1.4, 10], "600 K": [0.0089, 0.089, 0.87, 6.6], "900 K": [0.0062, 0.062, 0.6, 4.9]}, "third": {"300 K": [null, null, null, null], "600 K": [null, null, null, null], "900 K": [null, null, null, null]}}, "fermi_level_below_the_valence_band_top_eV": {"300 K": [-0.14, -0.08, -0.02, 0.07], "600 K": [-0.34, -0.22, -0.1, 0.04], "900 K": [-0.56, -0.38, -0.2, 0.0]}, "conductivity_mass_in_electron_masses": {"300 K": [1.4, 1.4, 1.4, 1.7], "600 K": [1.8, 1.8, 1.9, 2.1], "900 K": [2.4, 2.4, 2.4, 2.7]}, "seebeck_mass_in_electron_masses": {"300 K": [4.3, 4.3, 4.3, 3.5], "600 K": [3.2, 3.2, 3.2, 2.7], "900 K": [2.6, 2.6, 2.6, 2.3]}, "highest_power_factor_over_relaxation_time_1e10_W_per_m_K2_s": {"300 K": 22, "600 K": 28, "900 K": 28}, "doping_at_that_power_factor_per_cm3": {"300 K": 4e+20, "600 K": 5e+20, "900 K": 7e+20}, "seebeck_coefficient_at_that_power_factor_microvolt_per_K": {"300 K": 174, "600 K": 191, "900 K": 194}, "gap_of_these_bands_eV": 4.02}, "structure": {"cell": {"a": 10.695, "b": 4.01, "c": 10.71, "beta": 90.59}, "sites": [["Zr", "2a", 0, 0, 0], ["Zr", "2a", 0.0063, 0, 0.3839], ["Zr", "2a", 0.045, 0, 0.6924], ["Zr", "2a", 0.6716, 0, 0.193], ["Zr", "2a", 0.7194, 0, 0.5], ["Zr", "2a", 0.7266, 0, 0.8834], ["O", "2a", 0.1098, 0, 0.1952], ["O", "2a", 0.171, 0, 0.8634], ["O", "2a", 0.6166, 0, 0.7005], ["O", "2a", 0.8183, 0, 0.3289], ["O", "2a", 0.8206, 0, 0.0631], ["O", "2a", 0.9075, 0, 0.5561], ["N", "2a", 0.1601, 0, 0.5226], ["N", "2a", 0.565, 0, 0.3633], ["N", "2a", 0.5686, 0, 0.0188], ["N", "2a", 0.9092, 0, 0.8292]], "relaxed_in": "r²SCAN", "starting_structure": "a calculated one from the Materials Project"}, "ground_state": {"method": "r²SCAN", "program": "dft", "energy_above_hull_meV_per_atom": 37, "magnetic_order": "none"}, "notes_on_the_results": {"notes": ["The bands are r²SCAN's, corrected by a fit to HSE06's own levels at 41 k-points. Near the edges the fit misses a point that is left out of it by about 4 meV, on average.", "The bands have a gap of 4.02 eV, against a gap of 3.19 eV in r²SCAN with spin–orbit coupling.", "Within 0.3 eV of their top, the valence bands have maxima at a point near k = (1, 0.23, 0) (2 valleys) and at Γ (one valley, 0.15 eV lower). Here k is in the reciprocal axes of the conventional cell. Valleys with a barrier of under 15 meV between them count as one. Where two bands cross, the interpolation can make the crossing look like a valley.", "The sums count the calculated bands' states within 1.2 eV of the band edges, with BoltzTraP2's limit on the Fermi function's argument (fd._FD_XMAX) set to 60. For the second set, our script finds the mean squared velocity at each energy in bins of 0.005 meV, on up to eight randomly shifted k-meshes.", "BoltzTraP2 interpolated the bands from 1,759 k-points that symmetry leaves distinct, and misses further points near the edges by about 1 meV. The crystal's lattice planes lie up to 10.7 Å apart, so each k-point near a band edge was put on a line of 16 across the zone, at right angles to those planes. As a check, the sums were repeated with lines of half as many, and with a Fourier series that is smoother from one line to the next, each time with other random shifts. That changes the given tables of Seebeck coefficients and conductivities by 1% or less, with a coefficient's size taken as at least 86 μV/K and at most 500. The values along an axis are null wherever it conducts under 2% as well as the best, since the fit's errors of a few meV can exceed the bands' own dispersion along it.", "The values without an axis are for grains of all orientations side by side. In so low a symmetry the axes are the conductivity's principal ones, which are found anew at each doping and temperature. It can conduct under 5% as well along the third as it does at best, so the coefficient there is of little use.", "The remaining notes are on the crystal's structure and ground state.", "Another structure of this formula, one from the Materials Project in space group Cm too but with its atoms arranged differently, lies 34 meV per atom below the crystal."]}, "run_times": {"this_property": ["r²SCAN+SOC single point with band energies, 7 runs (16 atoms, 48 k-points): from 19 s (bands at 11 k-points) to 47 s (bands at 83 k-points) on 16 vCPUs (AMD EPYC), summing to 4.6 min.", "Gaussian-process model of a hybrid's correction to the bands, 3 runs: 3 to 4 s each on 4 vCPUs (Intel Xeon), summing to 11 s.", "HSE06+SOC single point with band energies, 2 runs (16 atoms, 24 k-points, light settings): 3.3 min (bands at 12 k-points) and 4.3 min (bands at 18 k-points) on 16 vCPUs (AMD EPYC).", "r²SCAN+SOC single point with band energies, 13 runs (16 atoms, 48 k-points): from 43 s to 3.2 min (both of those: bands at 105 k-points) on 16 vCPUs (Intel Xeon), summing to 25 min.", "BoltzTraP2, band interpolation and Boltzmann transport, 3 runs (16 atoms, 24 bands): from 42 s (888 irreducible k-points) to 76 s (1,759 irreducible k-points) on 4 vCPUs (AMD EPYC), summing to 3.1 min.", "BoltzTraP2, band interpolation and search for valleys (16 atoms, 24 bands, 407 irreducible k-points): 5 s on 4 vCPUs (AMD EPYC).", "Together these used 10 vCPU-hours."]}}